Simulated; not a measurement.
{"property": "capture of carriers at a defect's level", "host": "β-Ga₂O₃", "formula": "Ga2O3", "space_group": "C2/m", "defect": "K on a site of Ga", "symbol": "K_Ga", "level": "(0/-1)", "lies_on": "site 2 of Ga's 2 kinds (6 O at a mean 2.00 Å in the crystal)", "series": ["Capture at the levels of K_Ga in β-Ga₂O₃", "Capture at the (0/-1) level of K_Ga in β-Ga₂O₃, alone and with a neighbouring defect", "Capture at the (0/-1) level of defects on a site of Ga in β-Ga₂O₃", "Capture at the (0/-1) level of K on a cation's site, in several hosts"], "method": "Every value is calculated by DFT, and not measured, in our plane-wave PAW DFT code. Each is under its method's name: the screened hybrid HSE06; DD-r²SCAN, which is r²SCAN with a share of 1/ε∞ = 0.265 of unscreened exact exchange; the middle-range hybrid HISS; or plain r²SCAN, whose gap is too narrow. The cell has 170 sites, on r²SCAN's lattice, with one mean-value k-point and smooth cutoffs centred on 510 eV (HSE06 and HISS) and 540 eV (DD-r²SCAN and r²SCAN). Each charge's start came from a search of many sites, shapes and spins in r²SCAN and HSE06. HSE06 relaxed those starts. To find two states that a downhill path joins, one charge's structure is then given the other charge and relaxed. Each method relaxed both states at those spins, and followed each along the line through the minima, with closed shells kept unpolarised. Lower electronic states were searched for at both minima's structures, and not at the other points. The points take a looser SCF tolerance than the default, which moved a test's energy by under 0.2 meV. Where the carrier leaves its orbital on the defect, the difference of the two curves is extended as a straight line. Levels have Kumagai and Oba's correction (Phys. Rev. B 89, 195205), and count from that method's own band edges. The ions beyond the cell are added, as a second vibration that a point charge displaces, to the relaxation energies, Huang–Rhys factors, light, barriers and cross-sections. Cross-sections follow Alkauskas, Yan and Van de Walle (Phys. Rev. B 90, 075202), on each method's anharmonic curves. All take HSE06's electron–phonon coupling with the bands within 26 meV of the edge, uncorrected for the cell's charge, and a point charge's Sommerfeld factor at HSE06's harmonic mean mass. That analysis is by our own code. There is no spin–orbit coupling, dispersion term, vibrational entropy or narrowing of the gap by vibrations.", "lab_check": {"result": "This kind missed most of the marks that were set before it was compared with measurements. Only its levels passed. The figures are HSE06's, mostly for Si, Ge and GaN, and no gate oxide or silicon nitride was checked.", "levels": "Passed in HSE06 and DD-r²SCAN, and missed in the other two. 55 of 57 were found, and missed by 0.13 eV on average (10% of the gap), and by up to 0.67. DD-r²SCAN's missed by 0.13, HISS's by 0.18 and r²SCAN's by 0.28. Differences within a host missed by 0.14 eV, which is 90% of their mean size, though those over 0.2 eV had the right sign in 93% of pairs. The only three in oxides (Ga₂O₃ and ZnO) were all about 0.4 eV too shallow (34 to 71% of their depth). HSE06's gaps of GaN and AlN are 8% too narrow, and the other hybrids' 5 to 16% too wide. Oxides' gaps may be further off.", "relaxation_energies": "Missed. 20 were too large by 0.17 eV on average (53% of the measured mean), as an offset and not a factor, and the other hybrids' were larger still. In GaN about 0.07 eV of that comes from how the measured ones are defined. Changes within a host were good to 28%, and those over 0.1 eV had the right sign in 96% of pairs. Ten phonon energies were 37% too low, largely as they leave out the ions beyond the cell.", "light": "Missed. All 16 energies were too low, by 0.45 eV on average (17%; DD-r²SCAN's missed by 12% and HISS's by 11%) and by up to 1.3 in ZnO, though changes over 0.2 eV within a host all had the right sign. Ten widths in GaN were within 11% on average, but their order was unreliable.", "cross_sections": "Missed badly. 30 of 44 got a value. The 16 that release under three times their relaxation energy were off by a median factor of 10, and by up to 10⁵. The other 14 were off by a median factor of about 6,000, and by up to 10¹⁰ or more, nearly all too low, as were all 7 at attractive centres.", "barriers": "Missed. The cross-sections' own had a value for only 11, which missed by 0.02 eV on average, or as much as their size. Of the 16 classical barriers on the curves, 8 were under 0.1 eV, and the rest were 0.12 to 2.3 eV. So a high barrier or a small cross-section here doesn't show that the real capture is slow."}, "known_error": "A random sample, of 69 levels of 25 defects, was repeated in HSE06 in a cell about twice as large, at one k-point. In gaps over 2 eV the levels moved by 0.3% of the gap on average, the relaxation energies by 1.5% of their mean and the barriers by 5% of theirs. In narrower gaps those were 1.3%, 7% and 27%, the last mostly in a few cases. Cross-sections typically moved under twofold, but at worst by over 10⁵ (in Ge). By the later, fuller set of those repeats, about one in nine distances between the minima, and one in seven Huang–Rhys factors, moved by 10% or more. Searching 26 crossings in all coordinates changed their barriers by about 20% of their mean, and lowered 5 by over 0.1 eV. In a small cell, VASP's HSE06 repeated 172 sums of the two relaxation energies to 0.3% of their mean in the wider gaps, and to 0.5% in the narrower. In one more it ended in another electronic state, and was 55% higher. A barrier that rests on an extended curve is rough. Searching 47 defects again, with three times the random moves, found a state that was over 0.1 eV lower at 5 of their 154 stable charges (3%), all in oxides.", "definitions": "Q is the mass-weighted distance along the straight line from the higher charge's minimum (x = 0) to the lower's (x = 1). A charge's relaxation energy is its energy at the other's structure above its own minimum. Its phonon energy is from the cell's curvature along Q about that minimum, and its Huang–Rhys factor counts the phonons in its relaxation. A barrier on the curves is the least classical energy at which the two states meet, with the carrier at its band's edge. Tunnelling or a crossing off the line can make a real activation energy far lower, and a repulsive centre's field adds to it. Marcus's is (released − λ)²/4λ, for the mean relaxation energy λ, where the two are within twofold. A capture is inverted if it releases more than the final charge's relaxation energy. Light's energies are vertical ones, between the level and that band's edge. They're given where they lie in the gap and both charges keep the carrier on the defect, and don't show that it glows. A width is at half height, for a Gaussian. It takes one vibration along the line for all those in the cell, and so is narrower than they would give wherever soft and stiff ones both take part. A cross-section is for direct capture by many phonons alone, into one final structure, and is the coefficient over √(3kT/m), with the density-of-states mass. It leaves out capture through excited or hydrogen-like states, other vibrations, Auger capture and light, so a real one can be far larger. The carrier is taken to be in its band, though many oxides trap holes by themselves. A host's atom between the sites, with an empty site beside it, has sometimes just swung aside by about 1 Å, with its bonds whole. A small v is a vacancy.", "notes_with_values_in_HSE06_unless_they_name_another_method": ["In this host HSE06 traps a hole with no defect, about 0.24 eV from its band's edge. So a defect binds one only by as much as its level is deeper than that.", "Some of these results are doubtful; see the notes after them."], "band_gap_eV": {"HSE06": 4.21, "DD-r²SCAN": 5.54, "HISS": 5.39, "r²SCAN": 3.02}, "level_above_valence_band_eV": {"HSE06": 1.68, "DD-r²SCAN": 2.06, "HISS": 2.19, "r²SCAN": 0.55}, "distance_between_the_minima_u½Å": {"HSE06": 4.91, "DD-r²SCAN": 5.34, "HISS": 5.47, "r²SCAN": 4.7}, "longest_move_of_an_atom_Å": {"HSE06": 0.59, "DD-r²SCAN": 0.63, "HISS": 0.67, "r²SCAN": 0.55}, "part_of_each_relaxation_energy_from_ions_beyond_the_cell_eV": 0.3, "states": [{"charge": 0, "net_spin_μB": 0, "structure_in_HSE06": "One O lies between the sites, with 1 O at 1.45 Å, 1 Ga at 1.95 Å and 1 K at 2.53 Å. One K lies 0.48 Å from a 6-fold site of Ga, with 7 O at 2.31 to 2.88 Å. A 3-fold site of O is empty, 1.10 Å from the O and 1.53 Å from the K. Those two atoms are 2.53 Å apart. Of the host's other atoms, these have drawn apart: Ga–O from 1.94 to 2.68 Å.", "relaxation_is_a_rough_one_from_an_extended_curve_in": "r²SCAN", "relaxation_energy_eV": {"HSE06": 2.57, "DD-r²SCAN": 3.03, "HISS": 3.56, "r²SCAN": 1.12}, "phonon_energy_meV": {"HSE06": 75, "DD-r²SCAN": 79, "HISS": 85, "r²SCAN": 66}, "Huang_Rhys_factor": {"HSE06": 34.0, "DD-r²SCAN": 38.0, "HISS": 42.0, "r²SCAN": 16.0}}, {"charge": -1, "net_spin_μB": 1, "structure_in_HSE06": "One K lies 0.30 Å from a 6-fold site of Ga, with 7 O at 2.29 to 2.99 Å.", "relaxation_is_a_rough_one_from_an_extended_curve_in": "HSE06, DD-r²SCAN, HISS and r²SCAN", "relaxation_energy_eV": {"HSE06": 4.26, "DD-r²SCAN": 4.71, "HISS": 4.95, "r²SCAN": 3.88}, "phonon_energy_meV": {"HSE06": 33, "DD-r²SCAN": 36, "HISS": 37, "r²SCAN": 28}, "Huang_Rhys_factor": {"HSE06": 120.0, "DD-r²SCAN": 130.0, "HISS": 130.0, "r²SCAN": 130.0}}], "electron_capture": {"reaction": "K_Ga(0) + e⁻ → K_Ga(-1)", "centre": "neutral", "energy_released_eV": {"HSE06": 2.53, "DD-r²SCAN": 3.48, "HISS": 3.2, "r²SCAN": 2.48}, "barrier_rests_on_an_extended_curve_in": "HSE06, DD-r²SCAN, HISS and r²SCAN", "barrier_on_the_curves_eV": {"HSE06": "0.1 to 0.3, by where the extension begins", "HISS": "0.1 to 0.2, by where the extension begins", "r²SCAN": "0.0 to 0.2, by where the extension begins"}, "Marcus's_barrier_eV": {"HSE06": 0.06, "DD-r²SCAN": 0.01, "HISS": 0.07}, "no_cross_section": "No usable electron–phonon coupling was obtained."}, "hole_capture": {"reaction": "K_Ga(-1) + h⁺ → K_Ga(0)", "centre": "attractive", "energy_released_eV": {"HSE06": 1.68, "DD-r²SCAN": 2.06, "HISS": 2.19, "r²SCAN": 0.55}, "barrier_rests_on_an_extended_curve_in": "r²SCAN", "barrier_on_the_curves_eV": {"r²SCAN": "0.3 to 0.4, by where the extension begins"}, "Marcus's_barrier_eV": {"HSE06": 0.22, "DD-r²SCAN": 0.21, "HISS": 0.25}, "no_cross_section": "No usable electron–phonon coupling was obtained."}, "agreement_between_methods": {"the_level_lies": {"in the gap's lower half": "HSE06, DD-r²SCAN, HISS and r²SCAN"}, "the_electron's_capture_is": {"not inverted": "HSE06, DD-r²SCAN, HISS and r²SCAN"}, "the_hole's_capture_is": {"not inverted": "HSE06, DD-r²SCAN, HISS and r²SCAN"}, "range_of_λ_among_the_hybrids_as_percent_of_its_mean": 22}, "atoms_in_HSE06": {"orbital_that_takes_the_carrier": "By Löwdin's projections at x = 0.4 and one k-point, which can make like atoms differ, it has 47% on O1 (mostly p) and 38% on O2 (mostly p), and 1% on the half of the atoms that is furthest from the defect.", "bonds_and_near_distances_that_change_most_Å_from_0_to_-1": ["O1–O2 1.452 → 2.490", "Ga4–O2 2.683 → 1.971", "O1–Ga2 2.485 → 2.083", "O1–K1 2.531 → 2.346", "Ga3–O2 2.123 → 1.960", "O7–K1 2.675 → 2.517"], "columns": "atom | place at x = 0, in Å from the defect's middle | move to x = 1, in Å | moments at x = 0 and 1, in μB | Bader charges likewise", "nearest_atoms": ["K1 | -0.41 1.09 0.68 | -0.07 0.15 0.14 | 0.00 0.04 | 0.81 0.81", "O1 | 0.55 -0.86 -0.62 | -0.36 0.17 0.29 | 0.00 0.78 | -0.71 -0.81", "O2 | 1.84 -1.39 -1.02 | 0.40 -0.35 -0.24 | 0.00 0.12 | -0.74 -1.28", "Ga1 | -0.59 -0.29 -2.10 | -0.05 0.01 0.09 | 0.00 0.01 | 1.96 1.96", "Ga2 | -0.54 -1.94 1.33 | 0.03 0.07 -0.10 | 0.00 0.01 | 2.02 2.04", "O3 | -2.71 1.29 0.78 | -0.06 0.00 -0.03 | 0.00 0.00 | -1.34 -1.35", "O4 | 0.12 3.22 -0.26 | -0.01 0.05 -0.01 | 0.00 0.00 | -1.34 -1.34", "O5 | 1.64 1.26 1.95 | 0.00 0.01 0.01 | 0.00 0.00 | -1.34 -1.35", "O6 | -0.62 -0.49 2.60 | 0.01 0.00 -0.01 | 0.00 0.00 | -1.33 -1.34", "O7 | -0.62 2.99 2.54 | 0.00 0.04 0.03 | 0.00 0.01 | -1.33 -1.34", "Ga3 | 2.63 -0.10 -2.51 | 0.00 -0.12 0.07 | 0.00 0.00 | 2.04 2.05", "Ga4 | 2.63 -3.40 -2.62 | -0.02 0.13 0.17 | 0.00 0.00 | 2.02 2.05"]}, "curves_in_HSE06": {"columns": "x | Q in u½Å | the cell's energy in eV above its own minimum, of K_Ga(0) | of K_Ga(-1). Brackets mark a point that the curve leaves out, as one charge's electrons are changing their state there or before it, and a dash one that wasn't obtained.", "points": ["-0.32 | -1.56 | 2.663 | (5.857)", "-0.25 | -1.23 | 1.447 | (4.641)", "-0.18 | -0.87 | 0.624 | (3.815)", "-0.13 | -0.63 | 0.295 | (3.484)", "0.00 | 0.00 | 0.000 | (3.162)", "0.20 | 0.98 | 0.408 | 2.182", "0.40 | 1.96 | 1.185 | 1.017", "0.60 | 2.94 | 1.868 | 0.405", "0.80 | 3.93 | 2.182 | 0.103", "1.00 | 4.91 | 2.268 | 0.000", "1.24 | 6.07 | 2.455 | 0.219", "1.38 | 6.76 | (2.807) | 0.653", "1.52 | 7.45 | (3.508) | 1.455", "1.65 | 8.09 | (4.623) | 2.663"]}, "host_crystal": {"primitive_cell_Å": ["0.0000 3.0398 0.0000", "-1.3888 0.0000 5.6410", "6.1283 -1.5199 0.0022"], "supercell_matrix": [[-2, -2, -1], [-4, 1, 0], [1, -1, -2]], "nearest_image_Å": 12.6, "means_over_directions_in_r²SCAN": {"optical_permittivity": 3.78, "static_permittivity": 11.0, "mean_longitudinal_optical_phonon_meV": 80}, "masses_of_one_band_and_valley_in_HSE06": {"electron": {"density_of_states": 0.27, "harmonic_mean": 0.27}, "hole": {"density_of_states": 3.7, "harmonic_mean": 3.6}}}, "notes_on_the_results": {"notes_with_values_in_HSE06_unless_they_name_another_method": ["At the other charge's structure K_Ga(0) has a lower electronic state than the one whose values are given: by 1.12 eV in HSE06 (net spin 2 μB), 1.79 eV in DD-r²SCAN (net spin 2 μB) and 1.95 eV in HISS (net spin 2 μB).", "K_Ga(-1) is never the lowest charge (a negative U), by at least 0.04 eV: 0 and -2 are equal at 1.64 eV from the valence band's edge.", "In DD-r²SCAN and HISS an atom moves by over 0.6 Å, so one straight vibration describes the change only roughly.", "In r²SCAN a curve has a hump between the minima, so the straight line is a poor path, and its barriers, phonon energies and cross-sections may be far off."]}, "run_times": ["HSE06 relaxation and search for lower electronic states in our DFT code, 3 runs (170 atoms): 22 to 40 s each on one H100.", "HSE06 in our DFT code: both charges' relaxations, the points of both curves, and the searches for lower electronic states (170 atoms): 277 s on one H100.", "HSE06 relaxation of the perfect supercell, and band edges in the primitive cell, in our DFT code (170 atoms): 19 s on one H200.", "DD-r²SCAN in our DFT code: both charges' relaxations, the points of both curves, and the searches for lower electronic states (170 atoms): 375 s on one H100.", "DD-r²SCAN relaxation of the perfect supercell, and band edges in the primitive cell, in our DFT code (170 atoms): 17 s on one H200.", "HISS in our DFT code: both charges' relaxations, the points of both curves, and the searches for lower electronic states (170 atoms): 397 s on one H100.", "HISS relaxation of the perfect supercell, and band edges in the primitive cell, in our DFT code (170 atoms): 51 s on one H200.", "r²SCAN in our DFT code: both charges' relaxations, the points of both curves, and the searches for lower electronic states (170 atoms): 1,429 s on 32 vCPUs (Intel Xeon).", "r²SCAN relaxation of the perfect supercell, and band edges in the primitive cell, in our DFT code (170 atoms): 20 s on 32 vCPUs (AMD EPYC)."]}